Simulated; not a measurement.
{"formula": "RuTe2", "space_group": "Pa-3", "property": "Bader charges", "method": {"name": "r²SCAN, with Bader's analysis of the density", "program": "our DFT code", "known_error": "In our tests on over 100 crystals, our DFT code's and VASP's mean charges of an element differed by 0.01 e in the median, and by about 0.3 e at most, in perchlorates, where our DFT code's match a calculation with all the electrons."}, "notes": ["A Bader charge is not an oxidation state: in a salt it's usually smaller, and in an alloy it also counts how the atoms share the space.", "Our own script averages the atoms' charges, and gives any maximum of the density on a bond between two like atoms of a non-metal or metalloid to those atoms.", "The values leave out spin–orbit coupling.", "The remaining notes are on the crystal's structure and ground state.", "A real form can lie above another if it is made at high pressure or temperature. DFT can also misrank two forms, as r²SCAN puts rutile above anatase, and hcp Co above bcc."], "caution": "The crystal's structure or ground state is in some doubt; see the notes after the results.", "structure": {"cell": {"a": 6.442}, "sites": [["Ru", "4a", 0, 0, 0], ["Te", "8c", 0.3734, 0.3734, 0.3734]], "relaxed_in": "r²SCAN", "starting_structure": "a measured one from the Crystallography Open Database"}, "values": {"mean_charges_e": {"Ru": -0.05, "Te": 0.03}, "mean_basin_volumes_Å3": {"Ru": 17.7, "Te": 24.5}}, "ground_state": {"method": "r²SCAN", "program": "our DFT code", "energy_above_hull_meV_per_atom": 11, "magnetic_order": "none"}, "notes_on_the_results": {"notes": ["The remaining notes are on the crystal's structure and ground state.", "The crystal lies 11 meV per atom above another structure of this formula, a measured one (COD 1528256) in space group Pnnm.", "In r²SCAN, a gap as narrow as this crystal's is often half the real one, or less."]}, "run_times": {"this_property": ["Our DFT code, r²SCAN single point with Bader charges (12 atoms, 128 k-points): 20 s on 4 vCPUs (AMD EPYC)."]}}